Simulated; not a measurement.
{"formula": "LiCuFeO4", "space_group": "Imma", "property": "magnetic ground state among collinear orders", "method": {"name": "r²SCAN+U (U = 2.5 eV on Fe)", "program": "dft", "known_error": "On oxides and halides with a U in our tests, it told rightly whether a magnet has a net moment or is an antiferromagnet in 158 of 184, missed measured ordered moments by 0.3 μB on average, and gave an order to 10 of 11 that really have none. Its competing phases and elements may have used any of our builds. Put on one zero, their energies agreed within 0.13 meV per atom in nine of ten, but about one magnetic run in fifty ended in another state."}, "notes": ["The moments are spins alone, and a site's is that within a sphere whose radius is about 0.4 of its atom's shortest bond.", "A label such as O1 counts that element's sites, in the structure's order.", "r²SCAN binds monovalent Cu in oxides too weakly against divalent Cu and the metal, by about 0.1 eV for each Cu atom in our test against measurement. So it makes Cu₂O unstable against CuO and Cu, though the real one is stable.", "In our tests on oxides, the gap in r²SCAN with a U missed measured ones by 0.5 eV on average, and was about as often too wide as too narrow."], "caution": "Some of these results are doubtful; see the notes after them.", "values": {"magnetic_order": "antiferromagnetic", "kind_of_order_is_decided_in_this_method": true, "net_moment_μB_per_formula_unit": 0.0, "site_moments_μB": {"Fe": [3.24, -3.24], "O1": [0.1, -0.1]}, "list_of_orders": [{"order": "the ground state's order (spins opposed in all of the Fe–Fe pairs at 2.76 Å, all at 5.43 Å, none at 5.52 Å and half at 5.54 Å)", "energy_meV_per_magnetic_atom": -133}, {"order": "spins opposed in all of the Fe–Fe pairs at 2.76 Å, none at 5.43 Å, none at 5.52 Å and all at 5.54 Å", "energy_meV_per_magnetic_atom": -132}, {"order": "spins opposed in all of the Fe–Fe pairs at 2.76 Å, none at 5.43 Å, none at 5.52 Å and none at 5.54 Å", "energy_meV_per_magnetic_atom": -128}, {"order": "spins opposed in half of the Fe–Fe pairs at 2.76 Å, all at 5.43 Å, all at 5.52 Å and half at 5.54 Å", "energy_meV_per_magnetic_atom": -71}, {"order": "parallel spins", "energy_meV_per_magnetic_atom": 0}]}, "structure": {"cell": {"a": 5.419, "b": 5.519, "c": 9.664}, "sites": [["Li", "4e", 0, 0.25, 0.6452], ["Cu", "4c", 0.25, 0.25, 0.25], ["Fe", "4a", 0, 0, 0], ["O", "8h", 0, 0.0297, 0.2236], ["O", "8i", 0.2257, 0.25, 0.9892]], "relaxed_in": "r²SCAN+U (U = 2.5 eV on Fe)", "starting_structure": "a calculated one from the Materials Project"}, "ground_state": {"method": "r²SCAN+U", "program": "dft", "energy_above_hull_meV_per_atom": 58}, "notes_on_the_results": {"notes": ["By their coarse meshes of k-points, the list's energies can be several meV off.", "Spins are opposed in all of the Fe–Fe pairs at 2.76 Å.", "This is the lowest state found from nine collinear starts. The list's distances and energies, per Fe, are from rougher runs with fewer k-points, on the structure relaxed from parallel spins. With the two compared states relaxed and with the full k-points, this state lies 136 meV per Fe below parallel spins. The list leaves out further states, from −69 up.", "The electrons with a U may settle in several states, and this is the lowest that a search found in this cell."]}}